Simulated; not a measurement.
{"series": "Loss of Ph from SiPhZ3 as a radical, in the gas", "what_changes": "the ligand Z, which stays", "about": "These values are gathered from the members' own records, and the series may have further members that aren't given here. A pair of members is compared in the methods that have both. The methods disagree on it if two put it in opposite orders, each by more than any stated margin, and it's otherwise too close to tell if one is within that margin. Signs are counted likewise. A percentage is null where the mean size is within the margin. Agreement between methods doesn't show that they're right.", "quantities": [{"quantity": "the reaction's enthalpy at 298 K, in kJ/mol", "methods_and_checks": ["Single points, in Gaussian bases, on PBE0-D3(BJ) structures, with shared vibrational and spin–orbit terms. CCSD(T) is in a triple-zeta basis, with MP2's correction to quadruple zeta. A member may never have been made. The check that follows covers only the members that are marked as within it. On 36 measured main-group bond enthalpies (nearly all to H, halogens or alkyls, and none of them to Ga or In), ωB97M-V is off by a mean of 10 kJ/mol (3.1%), and passes the marks that were set beforehand."], "members": [{"member": "SiH3Ph (Z = H)", "ωB97M-V": 413.2, "PBE0-D3(BJ)": 392.5, "r²SCAN-D4": 373.2, "ωB97M(2)": 414.7, "CCSD(T)": 405.2}, {"member": "SiPh4 (Z = Ph)", "ωB97M-V": 431.0, "PBE0-D3(BJ)": 403.2, "r²SCAN-D4": 379.3, "ωB97M(2)": 432.3}, {"member": "SiPhF3 (Z = F)", "ωB97M-V": 466.2, "PBE0-D3(BJ)": 442.0, "r²SCAN-D4": 424.5, "ωB97M(2)": 463.1, "CCSD(T)": 459.0}, {"member": "SiPhCl3 (Z = Cl)", "ωB97M-V": 434.5, "PBE0-D3(BJ)": 411.1, "r²SCAN-D4": 390.4, "ωB97M(2)": 438.0, "CCSD(T)": 429.8}, {"member": "SiPh(NMe2)3 (Z = NMe2, dimethylamido)", "ωB97M-V": 443.7, "PBE0-D3(BJ)": 414.8, "r²SCAN-D4": 392.4, "ωB97M(2)": 441.9, "CCSD(T)": 434.2}, {"member": "SiPh(OMe)3 (Z = OMe, methoxo)", "ωB97M-V": 458.1, "PBE0-D3(BJ)": 431.2, "r²SCAN-D4": 411.2, "ωB97M(2)": 455.8, "CCSD(T)": 450.1}], "agreement": {"margin": 4.0, "all methods": {"on_each_member's_sign": {"agree": 6, "disagree": 0}, "on_each_pair's_order": {"agree": 13, "disagree": 0, "too_close_to_tell": 2}}, "PBE0-D3(BJ) against ωB97M-V": {"on_each_member's_sign": {"agree": 6, "disagree": 0}, "on_each_pair's_order": {"agree": 13, "disagree": 0, "too_close_to_tell": 2}, "mean_difference": -25.3, "mean_absolute_difference_as_percent_of_the_mean_size": 5.7, "mean_absolute_difference_in_changes_between_members_as_percent_of_their_mean_size": 16.0}, "r²SCAN-D4 against ωB97M-V": {"on_each_member's_sign": {"agree": 6, "disagree": 0}, "on_each_pair's_order": {"agree": 13, "disagree": 0, "too_close_to_tell": 2}, "mean_difference": -46.0, "mean_absolute_difference_as_percent_of_the_mean_size": 10.4, "mean_absolute_difference_in_changes_between_members_as_percent_of_their_mean_size": 25.3}, "ωB97M(2) against ωB97M-V": {"on_each_member's_sign": {"agree": 6, "disagree": 0}, "on_each_pair's_order": {"agree": 13, "disagree": 0, "too_close_to_tell": 2}, "mean_difference": -0.15, "mean_absolute_difference_as_percent_of_the_mean_size": 0.5, "mean_absolute_difference_in_changes_between_members_as_percent_of_their_mean_size": 13.4}, "CCSD(T) against ωB97M-V": {"on_each_member's_sign": {"agree": 5, "disagree": 0}, "on_each_pair's_order": {"agree": 10, "disagree": 0}, "mean_difference": -7.48, "mean_absolute_difference_as_percent_of_the_mean_size": 1.7, "mean_absolute_difference_in_changes_between_members_as_percent_of_their_mean_size": 8.0}}}, {"quantity": "the length of the bond that breaks, in Å", "methods_and_checks": ["Relaxed in PBE0-D3(BJ), in the DFT code. On 33 measured gas-phase bond lengths, PBE0-D3(BJ) is off by a mean of 0.009 Å (0.5%), and passes the marks that were set beforehand."], "members": [{"member": "SiH3Ph (Z = H)", "PBE0-D3(BJ)": 1.867}, {"member": "SiPh4 (Z = Ph)", "PBE0-D3(BJ)": 1.873}, {"member": "SiPhF3 (Z = F)", "PBE0-D3(BJ)": 1.828}, {"member": "SiPhCl3 (Z = Cl)", "PBE0-D3(BJ)": 1.843}, {"member": "SiPh(NMe2)3 (Z = NMe2, dimethylamido)", "PBE0-D3(BJ)": 1.875}, {"member": "SiPh(OMe)3 (Z = OMe, methoxo)", "PBE0-D3(BJ)": 1.852}]}]}